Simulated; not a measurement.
{"formula": "La4SiSbN", "space_group": "Cmcm", "property": "a calculation that gave no result", "of": {"calculation": "magnetocrystalline anisotropy", "settings": {"functional": "r2SCAN", "self-consistent": false}}, "method": {"name": "magnetocrystalline anisotropy, for the crystal as relaxed in r²SCAN+rVV10", "program": "dft"}, "notes": ["The remaining notes are on the crystal's structure and ground state.", "r²SCAN+rVV10 can give a metal moments that are too large, or that the real one lacks, and can choose the wrong order."], "structure": {"cell": {"a": 6.796, "b": 17.285, "c": 6.779}, "sites": [["La", "4c", 0, 0.0661, 0.25], ["La", "4c", 0, 0.4176, 0.25], ["La", "8d", 0.25, 0.25, 0], ["Si", "4c", 0, 0.8858, 0.25], ["Sb", "4c", 0, 0.6098, 0.25], ["N", "4c", 0, 0.2792, 0.25]], "relaxed_in": "r²SCAN+rVV10", "starting_structure": "a calculated one from the Alexandria database"}, "ground_state": {"method": "r²SCAN+rVV10", "program": "dft", "energy_above_hull_meV_per_atom": 76, "magnetic_order": "ferromagnetic"}, "notes_on_the_results": {"notes": ["The anisotropy is not settled, since the spins' response to spin–orbit coupling could not be solved."]}, "run_times": {"this_calculation": ["r²SCAN single point with force-theorem magnetic anisotropy, stopped by an error (14 atoms, 162 k-points, spin-polarised): 2.5 min on 16 vCPUs (Intel Xeon)."]}}